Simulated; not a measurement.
{"material": "amorphous Si₅₈Al₃₂B₁₀ oxide", "family": "silicate glasses and oxynitrides", "design": {"base": "Si", "second": "Al", "second_percent": 32, "third": "B", "third_percent": 10, "fourth": null, "fourth_percent": 0, "nitrogen": 0}, "nominal_atomic_percent": {"Al": 11.47, "B": 3.58, "O": 64.16, "Si": 20.79}, "method": "The learned potential PET-MAD-S 1.6 cooled 6 melts of about 101 atoms (starting temperature 4300 to 4500 K) at 120 K/ps, with its pressure corrected to DFT's, to 45% of their starting temperature, and then to 300 K in a few ps. r²SCAN+rVV10 then relaxed each glass's atoms and volume at 0 K. Springs kept the hot anions from pairing. So fast a quench leaves more disorder than a real glass has, and the composition may really crystallise or unmix. VASP then calculated the cells in r²SCAN+rVV10 at one k-point, without spin. A learned potential proposes how the ions follow a strain or a field, and directions in which it slides are pinned. That can leave one cell's modulus a fifth too high. The moduli are Voigt's averages, an upper bound. Neighbours are counted within 1.32 times the cation's usual distance to its three nearest anions, and their means are over the cations. The mean bond length averages each kind of bond's median. The formation energy is from the elements' crystals and molecules, with no correction. The electrons' responses are plain r²SCAN's. The spectrum is of independent electrons on a finer mesh, with the empty bands raised by HSE06's shift. Tauc's line is fitted where α is 30,000 to 200,000 per cm, and no gap is given where it ends well below the cells' lowest transitions. The index is at 633 nm, from ε∞ in a finite field, with that spectrum's dispersion.", "check_against_measurements": {"summary": "Against measurements on dense films and bulk glasses of oxides and oxynitrides, this method's mean error, and its root-mean-square error in a change, were: density 1% low and 5% (45 cases); Young's modulus 18% low and 21% (29 cases); index 1% high and 3% (34 cases); dielectric constant κ 3% low and 37% (76 cases); Tauc gap 13% low and 23% (31 cases, and 1 with no value). Over amorphous materials of all sorts, they were 1% high and 2% for 50 bond lengths, and 1% high and 13% for 53 coordination numbers. No formation energy or thermal conductivity was compared.", "properties": {"density": {"bar": "met", "least_change_taken_as_resolved": "12%"}, "Young's modulus": {"bar": "missed, with an error in a change of 21% (23% among films), against a bar of 11% and 64% for predicting no change", "least_change_taken_as_resolved": "26%"}, "refractive index": {"bar": "missed, with an error in a change of 4.1% among films, against a bar of 3.5% and 19% for predicting no change", "least_change_taken_as_resolved": "7%"}, "dielectric constant κ": {"bar": "missed, with an error in a change of 37% (45% among films), against a bar of 15% and 90% for predicting no change", "least_change_taken_as_resolved": "57%"}, "Tauc gap": {"bar": "missed, with an error in a change of 23%, against a bar of 9% and 39% for predicting no change", "least_change_taken_as_resolved": "26%"}, "mean bond length": {"bar": "missed, with an error in a change of 2.7% among films, against a bar of 2% and 22% for predicting no change", "least_change_taken_as_resolved": "4%"}, "mean coordination number": {"bar": "missed, with an error in a change of 13% (15% among films), against a bar of 10% and 69% for predicting no change", "least_change_taken_as_resolved": "17%"}}}, "density_g_per_cm3": {"mean": 2.366, "standard_error": 0.026, "cells": 6}, "youngs_modulus_gpa": {"mean": 77.354, "standard_error": 4.417, "cells": 6}, "refractive_index": {"mean": 1.512, "standard_error": 0.007, "cells": 4}, "static_dielectric_constant": {"mean": 4.789, "standard_error": 0.103, "cells": 4}, "tauc_gap_ev": {"mean": 6.815, "standard_error": 0.068, "cells": 4}, "mean_coordination": {"mean": 4.014, "standard_error": 0.021, "cells": 6}, "mean_bond_length_angstrom": {"mean": 1.66, "standard_error": 0.004, "cells": 6}, "formation_energy_ev_per_atom": {"mean": -2.966, "standard_error": 0.006, "cells": 6}, "neighbours": {"Al": {"O": {"number": 4.314, "median_distance_angstrom": 1.79}}, "B": {"O": {"number": 3.045, "median_distance_angstrom": 1.364}}, "O": {"Al": {"number": 0.774, "median_distance_angstrom": 1.79}, "B": {"number": 0.172, "median_distance_angstrom": 1.364}, "Si": {"number": 1.297, "median_distance_angstrom": 1.622}}, "Si": {"O": {"number": 4.016, "median_distance_angstrom": 1.622}}}, "spectrum": {"note": "Near and below the gap it includes the defect states that so fast a quench leaves.", "photon_energy_ev": [5.8, 6.3, 6.8, 7.3, 7.8, 8.3, 8.8, 9.3, 9.8], "epsilon_2": [0.0, 0.004, 0.022, 0.064, 0.155, 0.275, 0.484, 0.715, 0.966]}, "notes_on_the_results": {"remarks": ["HSE06's highest filled and lowest empty levels at Γ, which may be a defect's, lie 5.67, 6.08, 5.90, 5.97 eV apart in the cells. It puts the six levels on each side of the gap 1.15 eV further apart, on average, than r²SCAN does.", "Tauc's line is fitted to the cells' mean r²SCAN spectrum of independent electrons, raised by that much, where α is 30,000 to 200,000 cm⁻¹. α first reaches 10,000 cm⁻¹ at 7.15 eV and 100,000 cm⁻¹ at 8.65 eV.", "The cells' own indices are 1.525, 1.515, 1.493, 1.515, and those cells' mean density is 2.385 g/cm³."]}, "run_times": ["melt and quench on the learned potential PET-MAD-S 1.6 (with VASP's single points, to correct its pressure), 5 runs (98 to 103 atoms): 6,030 to 6,583 s each on 4 vCPUs (AMD EPYC).", "r²SCAN+rVV10 relaxation in VASP, 6 runs (98 to 103 atoms): 253 to 822 s each on 16 vCPUs (AMD EPYC).", "r²SCAN response to a field in VASP, 4 runs (98 to 103 atoms): 1,237 to 1,717 s each on 16 vCPUs (AMD EPYC).", "r²SCAN+rVV10 force constants in VASP, 4 runs (98 to 103 atoms): 486 to 908 s each on 16 vCPUs (AMD EPYC).", "r²SCAN+rVV10 elastic constants in VASP, 6 runs (98 to 103 atoms): 692 to 1,243 s each on 16 vCPUs (AMD EPYC).", "HSE06 levels in VASP, 4 runs (98 to 103 atoms): 130 to 154 s each on 16 vCPUs (AMD EPYC).", "r²SCAN optical spectrum in VASP, 4 runs (98 to 103 atoms): 426 to 806 s each on 16 vCPUs (AMD EPYC, Intel Xeon).", "melt and quench on the learned potential PET-MAD-S 1.6 (98 atoms): 6,673 s on 4 vCPUs (AMD EPYC).", "r²SCAN response to a field in VASP (again, by damped steps, as the Born charges had missed their sum rule) (98 atoms): 2,227 s on 16 vCPUs (AMD EPYC)."]}